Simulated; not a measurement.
{"material": "amorphous SiO₂/largely crystalline HfO₂ with an oxide layer of 50% In and 50% Zr", "family": "dipole layers between amorphous silica and largely crystalline hafnia", "design": {"dopant": "Zr", "codopant": "In", "share": 50}, "added_cations_1e14_per_cm2": {"In": 3.63, "Zr": 3.63}, "method": "Learned potentials made this structure. NEP89 quenched the two films, and PET-MAD relaxed them, and then, with every mass set to 25 u, melted the middle of the stack at 5000 K, held it at 3200 K for 4.5 ps, cooled it to 1400 K in 9 ps and then to 100 K, and relaxed it. r²SCAN at 500 eV (PAW, Γ point, dipole correction) then relaxed it for up to 12 steps, towards 0.12 eV/Å. Atoms tagged 0 stayed where the potentials put them, and those tagged 2 moved as one body. The undoped stacks' and crystalline oxides' values were calculated beforehand in the DFT code, with the same PAW files. A threshold shift is the vacuum step of a blank, which is the same stack with a layer of HfO₂, less this stack's.", "check_against_measurements": "This method missed its check: for six elements, differences between mean shifts were 0.32 V off, where 0.25 was allowed and predicting no change gives 0.44. That supports a large change's direction, and not its size. The other quantities are unchecked. No measured shift was compared for In. No measured shift was compared for Zr.", "limits": "There is no silicon channel, gate metal or fixed charge, and the layer was put at the interface by hand. The potentials have no explicit long-range electrostatics. PET-MAD's energies favour large dipoles more than r²SCAN's do, so it probably exaggerates differences between layers. The slab's free faces can set its gap. The melt's height is fixed by an assumed volume for each oxide, which the added thickness mostly repeats.", "note": "This is one small glass. Its step scatters from glass to glass by 0.6 to 1.2 V, depending on the layer, so only the mean of many is a prediction. A state's shares are as the DFT code divides it among the atoms, and another division would give other shares.", "zero_of_the_shifts": "The blank only adds HfO₂ to HfO₂, which should shift nothing, yet its vacuum step lies 0.26 ± 0.05 V from that of the stack with no layer, for an unknown cause. So the zero of these shifts is unsure by about that much, and those from the blank were mostly more negative than the measured ones. This layer's mean shift is negative from the blank and positive from the stack with no layer, so the calculation doesn't show which way it moves a threshold.", "threshold_shift_of_all_cells_V": {"mean": -0.121, "standard_error": 0.066, "cells": 128, "mean_from_the_stack_with_no_layer": 0.144}, "r2SCAN": {"vacuum_step_hafnia_less_silica_eV": -1.47, "slab_gap_eV": 3.986, "highest_filled_state_shares": {"O": 0.95, "Si": 0.0, "Hf": 0.04, "Zr": 0.0, "In": 0.0}, "lowest_empty_state_shares": {"O": 0.53, "Si": 0.05, "Hf": 0.05, "Zr": 0.03, "In": 0.33}, "threshold_shift_V": -0.454, "largest_force_left_eV_per_angstrom": 0.062, "dopants": {"In": {"effective_coordination_number": 4.89, "oxygen_bond_angstrom": 2.133, "share_of_its_oxygens_on_Si": 0.44, "share_of_its_oxygens_on_Hf": 0.56}, "Zr": {"effective_coordination_number": 4.6, "oxygen_bond_angstrom": 2.017, "share_of_its_oxygens_on_Si": 0.41, "share_of_its_oxygens_on_Hf": 0.47}}, "Si_O_Si_bridges": 40, "oxygens_on_one_Si": 16, "O_O_bonds": 0}, "structure_from_the_learned_potentials": {"cell_angstrom": [10.5, 10.5, 29.0], "elements": "O O O O O Si O Si O O O O Si O Si O Si O Si O O O O Si O Si Si Si O Si O O O Si O Si Si O Si Si O O Si O O Si O Si O O O O O O O Si Si O O O O Si O O O O O O Si O O Si O O O O Hf O Hf Hf Hf Hf O O O O O O O Hf O O O O O O Hf O Hf Hf O O O O O O Hf O O O O Hf O Hf O O O Hf O Hf O O O O Hf O O O O O Hf Hf Hf O O Hf Hf O O Hf O Hf Hf Hf O O O Zr In Zr In O O In O O O O O Zr O In Zr O O O", "tags": "1110100010101001100111111110100100011111110100100011001110100000010000101121112222212122212111212212111121221121212122222211221222121111121121121111111111111111111111", "positions_angstrom": [[3.408, 2.041, 9.884], [2.268, 7.75, 9.863], [6.0, 7.882, 11.633], [7.817, 4.798, 7.982], [3.809, 4.085, 14.284], [1.522, 1.25, 6.231], [5.402, 3.393, 7.725], [4.64, 0.647, 6.362], [7.445, 1.736, 10.547], [2.52, 8.545, 5.411], [4.225, 4.534, 9.797], [1.077, 5.396, 6.712], [4.227, 0.72, 9.395], [9.558, 6.74, 7.943], [8.636, 4.002, 6.826], [9.868, 0.917, 9.611], [1.444, 8.051, 11.244], [3.071, 0.876, 6.117], [10.462, 2.067, 8.584], [6.885, 0.145, 12.628], [0.365, 9.275, 11.071], [7.603, 6.999, 9.48], [3.266, 1.747, 13.782], [9.632, 6.056, 11.533], [1.352, 1.124, 11.365], [4.088, 8.116, 15.819], [6.829, 0.313, 10.974], [1.106, 8.886, 6.128], [8.593, 7.299, 11.814], [4.436, 5.568, 5.73], [0.708, 10.421, 5.668], [0.86, 3.003, 9.661], [4.964, 9.688, 5.728], [10.241, 6.297, 6.524], [1.336, 2.779, 5.625], [8.167, 0.881, 13.342], [5.066, 4.595, 11.202], [9.428, 5.2, 10.155], [2.606, 3.264, 13.521], [10.452, 0.36, 11.067], [4.267, 5.741, 12.035], [0.611, 6.686, 11.608], [2.011, 4.146, 6.258], [6.618, 4.97, 10.893], [1.316, 8.785, 7.755], [4.153, 4.334, 8.21], [4.361, 6.918, 14.705], [5.995, 3.208, 6.2], [0.04, 7.7, 5.746], [4.352, 5.691, 7.35], [2.068, 2.139, 16.594], [1.371, 10.183, 15.3], [7.597, 3.036, 6.095], [9.241, 5.176, 5.856], [3.021, 10.156, 9.35], [2.016, 2.435, 10.67], [7.405, 7.904, 10.812], [9.753, 3.099, 7.567], [7.628, 9.483, 10.425], [5.626, 4.54, 5.336], [3.855, 8.33, 7.65], [4.02, 8.399, 6.02], [4.667, 7.1, 5.284], [5.421, 1.825, 5.596], [1.115, 1.322, 7.776], [5.273, 0.241, 10.517], [2.792, 3.655, 7.611], [5.012, 0.698, 7.946], [2.661, 8.774, 8.672], [3.067, 4.83, 5.216], [2.38, 3.443, 11.911], [8.626, 5.834, 8.911], [7.307, 6.905, 15.08], [3.747, 2.433, 18.992], [2.271, 1.949, 23.783], [9.145, 8.994, 16.617], [4.062, 9.471, 19.668], [7.129, 5.65, 17.46], [7.521, 8.346, 23.356], [2.27, 5.76, 22.261], [0.521, 8.347, 23.358], [0.521, 3.096, 23.358], [7.521, 6.873, 21.968], [9.238, 10.148, 19.998], [0.52, 9.598, 21.774], [0.596, 10.471, 17.998], [0.522, 1.625, 21.968], [5.772, 7.201, 23.782], [0.521, 4.348, 21.775], [7.861, 3.68, 17.006], [9.269, 9.64, 23.729], [3.92, 5.395, 17.784], [2.259, 5.31, 19.967], [0.968, 4.954, 17.68], [9.27, 1.949, 23.782], [9.242, 4.547, 15.733], [4.021, 8.346, 23.359], [7.52, 1.624, 21.968], [5.481, 1.455, 17.957], [5.77, 5.76, 22.26], [5.589, 8.331, 19.844], [0.748, 2.583, 19.344], [5.768, 5.525, 20.166], [7.954, 7.636, 18.946], [2.27, 7.2, 23.784], [1.22, 3.542, 14.303], [5.77, 0.511, 22.258], [9.271, 7.199, 23.783], [5.727, 0.454, 19.94], [2.196, 0.139, 20.14], [4.019, 4.346, 21.777], [0.544, 9.279, 19.572], [7.52, 9.597, 21.772], [0.272, 4.426, 19.583], [4.019, 9.596, 21.775], [2.568, 8.123, 19.594], [2.268, 9.641, 23.732], [2.27, 0.511, 22.259], [0.521, 6.874, 21.969], [9.271, 0.511, 22.257], [5.77, 1.95, 23.783], [5.77, 4.392, 23.734], [7.074, 10.075, 17.774], [8.814, 4.08, 18.735], [7.52, 3.096, 23.358], [4.021, 1.624, 21.969], [3.787, 0.062, 17.859], [4.02, 6.873, 21.972], [7.518, 4.347, 21.775], [2.268, 4.391, 23.735], [8.803, 0.457, 16.736], [9.271, 5.76, 22.259], [7.295, 9.389, 19.685], [9.709, 2.295, 16.773], [7.263, 1.796, 16.96], [3.04, 0.619, 15.436], [4.333, 4.296, 19.436], [9.27, 4.389, 23.732], [0.478, 7.699, 18.251], [5.35, 2.788, 14.253], [5.771, 9.642, 23.731], [2.027, 1.396, 18.501], [7.632, 5.695, 19.422], [4.021, 3.096, 23.359], [2.612, 8.278, 12.345], [4.152, 9.47, 14.98], [4.874, 1.678, 15.938], [0.609, 3.559, 16.192], [7.391, 7.947, 16.895], [8.94, 6.036, 14.453], [5.363, 5.673, 16.201], [5.297, 3.282, 12.193], [9.189, 4.95, 12.652], [7.634, 3.421, 11.687], [2.671, 7.774, 16.565], [5.974, 3.413, 18.419], [6.354, 4.059, 15.414], [9.468, 5.874, 20.252], [7.579, 2.424, 13.538], [4.393, 7.505, 12.72], [8.513, 0.348, 14.802], [0.602, 8.519, 16.148], [2.223, 6.622, 18.285], [10.478, 7.03, 14.867], [9.432, 0.733, 12.302], [5.257, 7.806, 16.906]]}, "structure_after_r2SCAN": {"cell_angstrom": [10.5, 10.5, 29.0], "elements": "O O O O O Si O Si O O O O Si O Si O Si O Si O O O O Si O Si Si Si O Si O O O Si O Si Si O Si Si O O Si O O Si O Si O O O O O O O Si Si O O O O Si O O O O O O Si O O Si O O O O Hf O Hf Hf Hf Hf O O O O O O O Hf O O O O O O Hf O Hf Hf O O O O O O Hf O O O O Hf O Hf O O O Hf O Hf O O O O Hf O O O O O Hf Hf Hf O O Hf Hf O O Hf O Hf Hf Hf O O O Zr In Zr In O O In O O O O O Zr O In Zr O O O", "tags": "1110100010101001100111111110100100011111110100100011001110100000010000101121112222212122212111212212111121221121212122222211221222121111121121121111111111111111111111", "positions_angstrom": [[3.422, 2.034, 9.84], [2.303, 7.714, 9.834], [6.032, 7.87, 11.637], [7.817, 4.798, 7.982], [3.886, 3.951, 14.237], [1.522, 1.25, 6.231], [5.402, 3.393, 7.725], [4.64, 0.647, 6.362], [7.464, 1.696, 10.48], [2.52, 8.545, 5.411], [4.234, 4.546, 9.786], [1.077, 5.396, 6.712], [4.233, 0.704, 9.386], [9.558, 6.74, 7.943], [8.636, 4.002, 6.826], [9.872, 0.911, 9.599], [1.467, 8.015, 11.202], [3.071, 0.876, 6.117], [10.462, 2.067, 8.584], [6.851, 0.188, 12.607], [0.393, 9.242, 11.008], [7.618, 6.997, 9.487], [3.294, 1.657, 13.656], [9.684, 5.998, 11.488], [1.359, 1.119, 11.333], [3.961, 7.935, 15.666], [6.84, 0.291, 10.945], [1.106, 8.886, 6.128], [8.617, 7.218, 11.816], [4.436, 5.568, 5.73], [0.708, 10.421, 5.668], [0.861, 3.005, 9.648], [4.964, 9.688, 5.728], [10.241, 6.297, 6.524], [1.336, 2.779, 5.625], [8.194, 0.843, 13.31], [5.099, 4.595, 11.171], [9.462, 5.17, 10.103], [2.663, 3.198, 13.436], [10.476, 0.323, 11.034], [4.32, 5.731, 12.024], [0.644, 6.644, 11.543], [2.011, 4.146, 6.258], [6.654, 4.962, 10.873], [1.316, 8.785, 7.755], [4.153, 4.334, 8.21], [4.186, 6.698, 14.595], [5.995, 3.208, 6.2], [0.04, 7.7, 5.746], [4.352, 5.691, 7.35], [2.012, 2.017, 16.35], [1.391, 10.044, 15.106], [7.597, 3.036, 6.095], [9.241, 5.176, 5.856], [3.02, 10.146, 9.364], [2.034, 2.421, 10.627], [7.433, 7.877, 10.833], [9.753, 3.099, 7.567], [7.67, 9.457, 10.462], [5.626, 4.54, 5.336], [3.855, 8.33, 7.65], [4.02, 8.399, 6.02], [4.667, 7.1, 5.284], [5.421, 1.825, 5.596], [1.115, 1.322, 7.776], [5.286, 0.209, 10.495], [2.792, 3.655, 7.611], [5.012, 0.698, 7.946], [2.661, 8.774, 8.672], [3.067, 4.83, 5.216], [2.454, 3.43, 11.835], [8.626, 5.834, 8.911], [7.086, 6.818, 14.805], [3.587, 2.265, 18.807], [2.093, 1.784, 23.511], [9.007, 8.83, 16.412], [3.888, 9.312, 19.396], [7.014, 5.483, 17.188], [7.342, 8.182, 23.084], [2.091, 5.595, 21.989], [0.342, 8.183, 23.087], [0.342, 2.931, 23.086], [7.343, 6.708, 21.696], [9.055, 10.012, 19.707], [0.342, 9.433, 21.502], [0.34, 10.411, 17.737], [0.343, 1.46, 21.696], [5.593, 7.036, 23.51], [0.343, 4.183, 21.504], [7.826, 3.527, 16.744], [9.09, 9.476, 23.457], [3.712, 5.225, 17.532], [2.088, 5.183, 19.731], [0.808, 4.86, 17.455], [9.091, 1.784, 23.51], [9.202, 4.509, 15.546], [3.843, 8.181, 23.087], [7.341, 1.459, 21.696], [5.38, 1.342, 17.788], [5.591, 5.595, 21.988], [5.399, 8.18, 19.635], [0.607, 2.468, 19.064], [5.579, 5.385, 19.898], [7.776, 7.454, 18.708], [2.092, 7.035, 23.512], [1.248, 3.515, 14.129], [5.591, 0.346, 21.986], [9.092, 7.034, 23.512], [5.553, 0.291, 19.683], [2.016, -0.012, 19.847], [3.84, 4.181, 21.505], [0.373, 9.156, 19.305], [7.342, 9.432, 21.5], [0.106, 4.3, 19.336], [3.84, 9.431, 21.503], [2.395, 7.982, 19.363], [2.09, 9.476, 23.46], [2.091, 0.346, 21.987], [0.342, 6.709, 21.697], [9.092, 0.347, 21.985], [5.592, 1.786, 23.511], [5.591, 4.227, 23.462], [6.906, 9.852, 17.512], [8.677, 3.93, 18.506], [7.342, 2.931, 23.087], [3.842, 1.459, 21.697], [3.611, -0.067, 17.548], [3.842, 6.708, 21.7], [7.34, 4.182, 21.503], [2.089, 4.226, 23.463], [8.784, 0.292, 16.728], [9.092, 5.596, 21.987], [7.116, 9.19, 19.421], [9.619, 2.192, 16.444], [7.314, 1.648, 17.176], [3.055, 0.454, 15.298], [4.14, 4.154, 19.2], [9.091, 4.225, 23.46], [0.331, 7.606, 17.989], [5.388, 2.57, 14.057], [5.592, 9.477, 23.46], [1.883, 1.285, 18.239], [7.45, 5.509, 19.162], [3.842, 2.931, 23.088], [2.611, 8.256, 12.315], [4.118, 9.24, 14.739], [4.962, 1.441, 15.74], [0.532, 3.46, 15.962], [7.206, 7.817, 16.637], [8.781, 5.976, 14.273], [5.187, 5.408, 15.988], [5.329, 3.225, 12.079], [9.224, 4.846, 12.553], [7.693, 3.387, 11.589], [2.511, 7.671, 16.358], [5.755, 3.322, 18.169], [6.334, 3.853, 15.239], [9.292, 5.737, 19.989], [7.665, 2.405, 13.454], [4.403, 7.512, 12.715], [8.454, 0.293, 14.77], [0.461, 8.425, 15.865], [2.053, 6.49, 18.041], [10.335, 6.985, 14.56], [9.45, 0.645, 12.274], [5.087, 7.625, 16.778]]}, "run_times": ["melt and quench of 2 cells with the learned potential PET-MAD, 64 runs (166 atoms): 2,356 to 4,833 s each on 4 vCPUs (AMD EPYC, Intel Xeon).", "r²SCAN relaxation, 128 runs (166 atoms): 92 to 1,070 s each on 16 vCPUs (AMD EPYC, Intel Xeon).", "HSE06 single point, 4 runs (166 atoms): 469 to 972 s each on 16 vCPUs (AMD EPYC, Intel Xeon)."]}